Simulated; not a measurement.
{"formula": "Y3MgRuIr2Zn2", "space_group": "Amm2", "property": "relaxed structure and formation energy", "method": {"name": "r²SCAN", "program": "our DFT code", "known_error": "On alloys and other crystals with few anions or none in our tests, it missed measured formation enthalpies by 0.05 eV per atom and volumes by 1.5% on average. Its competing phases and elements may have used any of our builds. Put on one zero, their energies agreed within 0.13 meV per atom in nine of ten, but about one magnetic run in fifty ended in another state."}, "notes": ["A learned potential took the relaxation's first steps, and DFT finished it. No distortion of lower symmetry was looked for, except any that an order of spins or orbitals brings, so the crystal may be unstable against one.", "The values with spin–orbit coupling rest on a further run, with no atom moved and the spins started along c. All the others leave it out. In our tests on six compounds, our DFT code and VASP differed by 0.01 eV per atom on average in the coupling's effect on the formation energy.", "The hull is built from a list of measured and predicted phases of these elements, in the same method. Most of those were relaxed by a learned potential and then loosely by DFT, which in a few left the potential's cell as it was.", "In our tests the cohesive energies of 22 transition metals missed by 0.4 eV per atom on average, and a compound carries its elements' errors in proportion.", "The states at the Fermi level are averaged over about 0.1 eV.", "A label such as Y1 counts that element's sites, in the structure's order.", "Our list of phases has no other structure of this formula, so none was compared."], "caution": "Some of these results are doubtful; see the notes after them.", "values": {"formation_energy_eV_per_atom": -0.586, "energy_above_hull_meV_per_atom": 37, "cohesive_energy_eV_per_atom": 4.76, "band_gap_eV": 0.0, "states_at_fermi_level_per_eV_per_atom": 0.35, "unenhanced_sommerfeld_coefficient_mJ_per_K2_per_mol_of_atoms": 0.83, "density_g_per_cm3": 8.67, "volume_Å3_per_atom": 19.31, "magnetic_order": "antiferromagnetic", "kind_of_order_is_decided_in_this_method": false, "net_moment_μB_per_formula_unit": 0.0, "formation_energy_with_spin_orbit_eV_per_atom": -0.568, "band_gap_with_spin_orbit_eV": 0.0, "states_at_fermi_level_with_spin_orbit_per_eV_per_atom": 0.37, "dimensions_of_bonding": 3, "is_polar": true, "nearest_neighbours_Å": {"Ru–Zn": 2.6, "Mg–Ru": 2.68, "Ir–Zn": 2.72, "Y–Ru": 2.74, "Y–Ir": 2.89}, "neighbours": {"Y1": "1 Ru at 2.74 Å, 4 Ir at 2.95 Å, 4 Zn at 3.19 Å, 2 Mg at 3.23 Å and 2 Y at 3.69 Å", "Y2": "4 Ir (2 at 2.89 and 2 at 2.92 Å), 1 Ru at 3.03 Å, 4 Zn (2 at 3.11 and 2 at 3.20 Å), 2 Mg at 3.26 Å and 3 Y (1 at 3.69 and 2 at 3.73 Å)", "Mg": "2 Ru at 2.68 Å, 2 Ir at 2.77 Å, 2 Zn at 3.03 Å and 6 Y (2 at 3.23 and 4 at 3.26 Å)", "Ru": "4 Zn at 2.60 Å, 2 Mg at 2.68 Å and 3 Y (1 at 2.74 and 2 at 3.03 Å)", "Ir": "2 Zn at 2.72 and 2.78 Å, 1 Mg at 2.77 Å and 6 Y (2 at 2.89, 2 at 2.92 and 2 at 2.95 Å)", "Zn": "2 Ru at 2.60 Å, 2 Ir at 2.72 and 2.78 Å, 1 Mg at 3.03 Å, 1 Zn at 3.10 Å and 6 Y (2 at 3.11, 2 at 3.19 and 2 at 3.20 Å)"}, "shortest_distances_of_other_pairs_Å": {"Mg–Mg": 3.9, "Ru–Ru": 3.9, "Ir–Ir": 3.9}, "lowest_mixture_of_other_formulas": [{"formula": "YMgIr", "space_group": "Pnma", "share_of_atoms": 0.312, "formation_energy_eV_per_atom": -0.714, "structure_is_from": "OQMD"}, {"formula": "Y2Ir2Zn", "space_group": "Immm", "share_of_atoms": 0.295, "formation_energy_eV_per_atom": -0.843, "structure_is_from": "OQMD"}, {"formula": "Y2RuZn4", "space_group": "P4/nmm", "share_of_atoms": 0.267, "formation_energy_eV_per_atom": -0.427, "structure_is_by_analogy": true}, {"formula": "YRu2", "space_group": "P6_3/mmc", "share_of_atoms": 0.104, "formation_energy_eV_per_atom": -0.314, "structure_is_from": "the Materials Project"}, {"formula": "Mg2RuZn3", "space_group": "R-3m", "share_of_atoms": 0.021, "formation_energy_eV_per_atom": -0.238, "structure_is_from": "Alexandria"}], "energy_above_that_mixture_meV_per_atom": 37}, "structure": {"cell": {"a": 3.899, "b": 12.443, "c": 7.163}, "sites": [["Y", "2a", 0, 0, 0], ["Y", "4d", 0, 0.2087, 0.3997], ["Mg", "2b", 0.5, 0, 0.3594], ["Ru", "2a", 0, 0, 0.617], ["Ir", "4e", 0.5, 0.1673, 0.1042], ["Zn", "4e", 0.5, 0.1247, 0.7229]], "relaxed_in": "r²SCAN", "before_relaxation": {"source": "a calculated one from the Open Quantum Materials Database", "space_group": "Amm2", "cell": {"a": 3.971, "b": 12.426, "c": 7.173}, "sites": [["Y", "2a", 0, 0, 0], ["Y", "4d", 0, 0.2088, 0.3969], ["Mg", "2b", 0.5, 0, 0.3587], ["Ru", "2a", 0, 0, 0.6123], ["Ir", "4e", 0.5, 0.1667, 0.1016], ["Zn", "4e", 0.5, 0.1235, 0.7205]]}}, "notes_on_the_results": {"notes": ["The formation energy is relative to hcp Y (ferromagnetic in r²SCAN, unlike the real metal; the moments lower that metal by about 40 meV per Y atom), hcp Mg, hcp Ru, fcc Ir and hcp Zn.", "The magnetic order is undecided, since the lowest states are too close to rank with confidence. DFT often gives a metal weak moments that the real one lacks, so this one's may not be real."]}, "run_times": {"relaxation_and_ground_state": ["The learned potential PET-MAD, first guess at the structure, which DFT may not use (9 atoms): 10 s on 4 vCPUs (Intel Xeon).", "Our DFT code, r²SCAN single point, 6 runs (9 atoms): from 10 s (180 k-points, light settings) to 36 s (240 k-points, spin-polarised, light settings) on 4 vCPUs, summing to 2.6 min.", "Our DFT code, r²SCAN single point, 8 runs (spin-polarised): from 20 s (9 atoms, 528 k-points) to 44 s (18 atoms, 264 k-points) on 16 vCPUs (AMD EPYC), summing to 3.9 min.", "Our DFT code, r²SCAN relaxation (9 atoms, 224 k-points, spin-polarised, 5 steps): 22 s on 16 vCPUs (AMD EPYC).", "Our DFT code, r²SCAN single point with band energies (18 atoms, 264 k-points, bands at 207 k-points, spin-polarised): 1.8 min on 16 vCPUs (AMD EPYC).", "Our DFT code, r²SCAN single point with density of states (18 atoms, 56 k-points, 448-point k-mesh for the density of states, spin-polarised): 45 s on 16 vCPUs (AMD EPYC).", "Our DFT code, r²SCAN+SOC single point with density of states (18 atoms, 56 k-points, 448-point k-mesh for the density of states): 2.4 min on 16 vCPUs (AMD EPYC).", "Together these used 2.6 vCPU-hours."]}}